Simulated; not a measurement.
{"material": "amorphous Si₆₈Mg₂₆B₆ oxynitride with 45% N", "nominal_atomic_percent": {"B": 2.5, "Mg": 10.85, "N": 26.22, "O": 32.04, "Si": 28.38}, "how_its_cells_were_made": "The learned potential PET-MAD-S 1.6 cooled 6 melts of about 101 atoms (starting temperature 3900 to 4300 K) at 110 to 120 K/ps, with its pressure corrected to DFT's, to 45% of their starting temperature, and then to 300 K in a few ps. VASP, in r²SCAN+rVV10 without spin, then relaxed each glass's atoms and volume at 0 K. Springs kept the hot anions from pairing. So fast a quench leaves more disorder than a real glass has, and the composition may really crystallise or unmix.", "cell": "Number 5 of 6. One cell's values scatter about the glass's.", "atoms_in_the_cell": {"B": 3, "Mg": 11, "N": 27, "O": 33, "Si": 29}, "structure": {"method": "A learned potential's quench, last relaxed in r²SCAN+rVV10 by our DFT code.", "cubic_cell_side_angstrom": 10.743, "positions_angstrom": {"B": [[0.31, 10.35, 3.44], [7.24, 1.34, 3.3], [3.33, 1.67, 6.06]], "Mg": [[5.74, 10.63, 1.88], [3.92, 9.3, 7.2], [0.25, 3.34, 0.62], [8.37, 1.61, 6.18], [9.21, 6.32, 7.22], [1.3, 5.43, 8.88], [4.87, 5.3, 10.36], [2.06, 1.78, 2.93], [1.18, 6.48, 3.35], [10.26, 10.1, 5.7], [4.66, 2.84, 2.38]], "N": [[3.26, 8.74, 0.44], [8.41, 1.62, 4.07], [0.96, 10.24, 0.13], [7.77, 8.71, 3.3], [7.98, 3.31, 10.45], [2.8, 5.76, 7.6], [1.79, 5.45, 4.94], [3.89, 9.92, 5.13], [6.12, 9.67, 0.26], [4.23, 4.31, 5.81], [9.37, 0.98, 10.66], [2.26, 2.5, 5.57], [10.67, 0.59, 2.49], [10.51, 4.06, 9.49], [5.9, 3.61, 3.8], [4.97, 8.55, 2.57], [6.33, 0.21, 3.91], [6.91, 1.76, 1.96], [0.97, 7.22, 0.07], [0.4, 6.63, 7.38], [1.84, 8.25, 6.05], [8.11, 10.22, 6.01], [10.06, 6.99, 2.5], [1.12, 1.76, 8.92], [4.67, 1.72, 5.5], [8.15, 5.02, 8.27], [10.13, 9.2, 7.48]], "O": [[5.19, 7.14, 10.2], [2.31, 8.41, 3.28], [9.16, 5.91, 10.74], [9.05, 2.06, 8.22], [5.23, 4.52, 1.41], [0.21, 2.76, 4.08], [3.46, 3.18, 8.25], [9.54, 2.89, 1.9], [3.1, 0.82, 7.17], [6.79, 1.14, 9.33], [4.95, 9.67, 8.89], [1.38, 10.53, 4.31], [2.97, 3.55, 3.26], [9.46, 9.25, 1.24], [0.75, 5.16, 1.35], [5.38, 4.76, 8.28], [7.85, 7.76, 7.0], [0.11, 3.46, 6.9], [6.68, 5.79, 6.18], [2.82, 5.11, 10.35], [10.44, 1.18, 6.04], [1.86, 8.75, 8.73], [2.92, 6.51, 1.97], [6.26, 8.31, 5.02], [10.27, 9.28, 3.8], [5.0, 7.7, 7.15], [4.0, 0.94, 2.9], [3.21, 0.95, 9.85], [6.73, 3.26, 6.5], [6.34, 6.28, 3.28], [7.73, 4.51, 2.07], [1.66, 2.05, 0.95], [7.68, 9.63, 8.72]], "Si": [[8.88, 4.62, 9.72], [2.78, 1.75, 8.48], [6.79, 4.67, 7.4], [4.88, 8.67, 10.39], [1.82, 6.35, 6.38], [4.67, 0.44, 4.36], [6.32, 7.36, 6.43], [5.47, 3.25, 5.32], [1.72, 8.77, 10.39], [2.45, 9.22, 4.74], [0.77, 8.3, 7.51], [9.79, 1.95, 3.21], [6.25, 7.85, 3.3], [7.28, 9.73, 4.65], [3.47, 8.12, 2.06], [10.16, 10.66, 0.84], [9.3, 8.46, 2.65], [2.82, 4.09, 4.79], [1.66, 1.01, 10.45], [0.58, 2.45, 5.68], [10.36, 6.44, 0.95], [6.26, 4.78, 2.68], [2.08, 5.98, 0.69], [3.91, 4.57, 7.46], [7.92, 3.04, 1.4], [10.58, 2.77, 8.39], [6.42, 10.3, 9.5], [8.28, 1.75, 9.71], [8.47, 9.26, 7.39]]}}, "density": {"method": "The volume that VASP's r²SCAN+rVV10 gave after the learned potential's quench.", "known_error": "It was 4% from the measured density (root mean square) in 45 oxide glasses and dense films.", "g_per_cm3": 2.71}, "thermal_conductivity": {"method": "Calculated by the harmonic theory of Allen and Feldman, in r²SCAN+rVV10 without spin, by our plane-wave PAW DFT code. That relaxed the cell's atoms again at its volume, to 0.003 eV/Å, and found its force constants by perturbation theory, at 500 eV and Γ. They were interpolated to 4×4×4 wavevectors, with the long-ranged forces of the Born charges. A mode's diffusivity sums its couplings to the others by the heat flux, and we gave that sum's delta function a Gaussian's standard deviation of 1.5 meV, which is four spacings of the lower half of the modes. The modes have Bose–Einstein statistics, and the structure is frozen at every temperature. Anharmonicity, the long free paths of sound waves, any electrons' heat and a film's interfaces are left out.", "known_error": "It usually reads low, and it failed its check on films. For about 55 bulk oxide glasses at room temperature, it gave a median 0.8 of the measured value, and 0.65 to 1.1 for eight in ten. About a quarter of those were measured as diffusivities, which we multiplied by our own heat capacities. For 19 oxide and nitride films the median was 0.8 too, but that range was 0.5 to 1.6, and it predicted the changes between one laboratory's films no better than assuming none. In–Zn and In–Ga–Zn oxides read 0.45 to 0.75, and no oxide of Hf or Zr could be checked. Other temperatures are nearly unchecked, and the cold values can be much lower still, as Si₃N₄'s was at 100 K.", "at_300_k_w_per_m_k": 1.03, "along_x_y_and_z_at_300_k_w_per_m_k": [1.06, 0.94, 1.09], "by_temperature_w_per_m_k": {"100 K": 0.437, "150 K": 0.658, "200 K": 0.82, "250 K": 0.939, "300 K": 1.03, "400 K": 1.15, "500 K": 1.22, "600 K": 1.27}}, "dielectric_response": {"method": "Perturbation theory in r²SCAN+rVV10 by our DFT code, on a shifted 2×2×2 mesh, with the ions' part from the harmonic modes at Γ. One soft mode can dominate that part in a cell.", "known_error": "These weren't themselves checked against measurements. In 356 oxide cells both constants were a median 2% above those of a method in VASP, whose static constant erred by about 25% against measured oxides. That one was 1.6 to 1.8 times too high for five of nine films with much La or Zr, and only 0.4 to 0.6 of the four highest measured constants, those of Nb₂O₅, SrTa₂O₆, LaLuO₃ and a bismuth borate.", "electronic_dielectric_constant": 3.04, "static_dielectric_constant": 7.3, "mean_born_charges_e": {"B": 2.01, "Mg": 2.06, "N": -2.18, "O": -1.83, "Si": 3.13}}, "run_times": ["r²SCAN+rVV10 relaxation, perturbation theory with a field and Allen–Feldman sums in our DFT code (103 atoms): 433 s on 16 vCPUs (AMD EPYC)."]}